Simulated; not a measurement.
{"formula": "Li4HI5", "space_group": "Cm", "property": "refractive index and optical absorption", "method": {"name": "r²SCAN+rVV10 by independent particles, moved to HSE06's gap, without excitons, local fields, phonons or spin–orbit coupling", "program": "dft", "known_error": "In our tests on 54 crystals with direct gaps over 1.2 eV, it missed the refractive index measured below the gap by 3% on average, while Abbe numbers were about a quarter too high, and absorption near the edge was often only half the measured."}, "notes": ["Local fields would lower the index and the absorption most for light polarised perpendicular to its layers. In our tests on four layered semiconductors, that index less the one within the layers was 0.2 to 0.6 too high, so a large birefringence may be half the real one, and a small one many times too small or of the wrong sign. If p, d or f levels of I form a band edge, spin–orbit coupling mixes them, which can brighten a weak or forbidden transition, though not one that parity forbids, and can shrink the spread between polarisations.", "The onsets share the error of HSE06's gap. In our tests on 150 semiconductors to which it gave 1 to 4 eV, HSE06 missed the measured gap by 0.3 eV on average, and was up to about 1 eV too narrow in ionic ones.", "The remaining notes are on the crystal's structure and ground state.", "The gap of a halide in r²SCAN+rVV10 is typically 25 to 35% too narrow, by our tests.", "With spin–orbit coupling a gap in r²SCAN+rVV10 is usually too narrow, so it needn't be nearer the real one than the gap without."], "caution": "Some of these results are doubtful; see the notes after them.", "structure": {"cell": {"a": 7.789, "b": 4.542, "c": 17.655, "beta": 93.33}, "sites": [["Li", "2a", 0, 0, 0], ["Li", "2a", 0.0601, 0, 0.4125], ["Li", "2a", 0.3627, 0, 0.2056], ["Li", "2a", 0.6391, 0, 0.7953], ["H", "2a", 0.8151, 0, 0.5261], ["I", "2a", 0.0026, 0, 0.5723], ["I", "2a", 0.022, 0, 0.1603], ["I", "2a", 0.2976, 0, 0.7473], ["I", "2a", 0.387, 0, 0.3656], ["I", "2a", 0.6592, 0, 0.955]], "relaxed_in": "r²SCAN+rVV10", "starting_structure": "a calculated one from the Alexandria database"}, "values": {"refractive_index_at_long_wavelengths": 1.82, "electronic_permittivity": 3.31, "refractive_index_at_589_nm": 1.86, "refractive_index_at_589_nm_by_polarisation": {"along b": 1.83, "at 42° from a": 1.84, "at 46° from c": 1.92}, "birefringence_at_long_wavelengths": 0.075, "birefringence_at_589_nm": 0.092, "abbe_number": 25, "onset_of_direct_absorption_at_1_per_μm_eV": 4.13, "onset_above_band_gap_eV": 0.13, "onset_of_direct_absorption_at_10_per_μm_eV": 4.38, "direct_absorption_at_589_nm_per_μm": 0, "efficiency_of_an_ideal_solar_cell_0.5_μm_thick_by_direct_absorption_percent": 0.0}, "ground_state": {"method": "r²SCAN+rVV10", "program": "dft", "energy_above_hull_meV_per_atom": 36, "magnetic_order": "none"}, "notes_on_the_results": {"notes": ["Every transition is moved up by 0.62 eV, which makes the least direct gap 4.03 eV, as in HSE06. The band gap in HSE06 is 4.00 eV, and without phonons nothing is absorbed between the two.", "The transition across r²SCAN+rVV10's least direct gap, at Γ, is weak: its Kane energy 2|p|²/m is 0.18 eV, as a mean over polarisations. That is summed over the 2 transitions within about 0.03 eV of the lowest. The first transition at that point whose mean Kane energy is 1 eV or more lies 1.29 eV higher.", "Some polarisation reaches 1 per μm at 4.10 eV, and at 4.37 eV all of them do, a spread of 0.26 eV. The first polarisation lies at 30° from c and the last along b, 90° apart.", "Up to 11 eV, the mean ε₂, smoothed by 0.1 eV, has peaks of 1.5 at 4.5 eV, 0.44 at 5.1 eV and 7.8 at 8.6 eV.", "Spin–orbit coupling, which is left out, narrows the least direct gap by 0.32 eV, and may move the onsets by as much."]}, "run_times": {"this_property": ["HSE06 single point with band energies (10 atoms, 16 k-points, bands at 4 k-points): 31 s on 16 vCPUs (Intel Xeon).", "r²SCAN+rVV10 single point with independent-particle optics (10 atoms, 60 k-points, 104 bands, k·p interpolation between the k-points): 2.7 min on 4 vCPUs (Intel Xeon).", "r²SCAN+rVV10 single point with independent-particle optics (10 atoms, 60 k-points, 1 k-point for the optics, 23 empty bands): 70 s on 4 vCPUs (Intel Xeon).", "Together these used 24 vCPU-minutes."]}}